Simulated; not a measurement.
{"pair": "W–Pb", "atomic_numbers": [74, 82], "series": ["Short-range repulsion between W and another atom", "Short-range repulsion between Pb and another atom"], "about": "The energy of two neutral atoms as they're pushed together, over that of the separate atoms in the same method. It sets how an ion scatters and slows in plasma etching, sputtering and implantation. Each value is that of the lowest electronic state found with the nuclei at rest. A real collision can be too fast to stay in that state, and can eject electrons, and in a solid the neighbours change the last few eV.", "method": "All-electron calculations in PySCF, spin-unrestricted, with scalar relativity (spin-free X2C), Gaussian nuclei, density fitting and no spin–orbit coupling. The basis is Dyall's uncontracted all-electron triple-zeta one, to which we added even-tempered diffuse functions, and d and f functions in its gaps. It has no counterpoise correction. Of the functionals, r²SCAN is the main one, and only ωB97M-V has a term for dispersion.", "search": "At each distance r²SCAN searched the spins and the numbers of filled σ, π, δ and φ orbitals, in the like double-zeta basis, with real orbitals and the symmetry C2v. It moved one electron at a time, tried the neighbouring distances' configurations and orbitals, and tried opposite spins on the two atoms. The other methods ranked up to twelve of its configurations within 2 eV of its lowest, in that basis. Its own lowest few and each of theirs were then run in the triple-zeta basis, where each method gives its lowest. They all start from r²SCAN's orbitals, so they can miss a state that it puts higher or lacks, as where Hartree–Fock would part the two spins further, or slide into another of the same symmetry. No solution's stability was tested, so one may be a saddle point, and too high. For each free atom, up to eight within 2 eV were run in every method. A d-block atom was also run from every high-spin filling of its s and d orbitals, and of their hybrids. Under about 100 eV, Hartree–Fock then made a like search of its own for the pair, and gives the lower of its two results. MP2 and CCSD(T) weren't run on that search's states.", "correlated_methods": "CCSD(T) is unrestricted MP2 in the triple-zeta basis, plus the difference between CCSD(T) and MP2 in the double-zeta one, without its highest empty orbitals. For the pair it's the lowest over the configurations that are lowest in r²SCAN, ωB97M-V or MP2. A run with an amplitude over 0.6 has broken down, and isn't counted, for the pair or for an atom. CCSD(T) also needs the same Hartree–Fock determinant in both bases. So under 100 eV it isn't given where a jump in the difference between their MP2 correlation energies suggests otherwise, as at about 0.2% of points. MP2 and CCSD(T) correlate the outer 40 of the 156 electrons, and are given only at distances where a gap still lies between those and the rest. In MP2 tests of four heavy pairs that freeze shallow shells, that raised the repulsion by up to 4% at 20 to 110 eV, and by up to 16% at a few eV.", "formulas": "ZBL, Kr–C and Molière aren't calculations of this pair. They're the general screened Coulomb formulas that simulators of sputtering and implantation use, with the last two on Firsov's screening length, as in SDTrimSP's manual (Mutzke et al., report IPP 2019-02).", "numerical_checks": "A sample of 89 pairs was searched again, about twice as widely. Atoms with open d shells are the hardest to search, and there is one such atom in 39 of those pairs, and two in 14. Of the sample's 1845 distances, the second search was over 0.05 eV lower at 5 (at worst by 0.08 eV, for Mg–La at 2.2 Å, or 4% of its energy of 2.11 eV), and the first at 4 (at worst by 0.12 eV, for Br–Zr at 2 Å, or 7.1% of its energy of -1.67 eV). At 24 test geometries of 12 pairs, a much finer grid, exact integrals on the same density, and dropping fewer nearly dependent functions each moved r²SCAN's repulsion by at most 0.004 eV, and at most 0.7%.", "lab_check": "This sort of pair hasn't been checked against measurements, which we have only for pairs of noble gases. Pairs of noble gases missed our check against 26 curves of 14 pairs, which were fitted to the scattering of fast beams between 1954 and 1974, and mostly come from one review (Leonas, Sov. Phys. Usp. 15, 266 (1973)). At the middles of those curves, from 0.4 to 78 eV, r²SCAN's closest approach is off by a mean 5.4% (the mark was 5%, the signed mean is +3.7% and the worst 13%), CCSD(T)'s by 5.4% and the ZBL formula's by 9.7%. In its changes between pairs, of a mean 0.61 Å, r²SCAN is off by 21% (the mark was a third), with the right sign in 219 of the 222 over 0.1 Å.", "doubts": ["All the methods lack spin–orbit coupling, which is strong in Pb and W. In rough tests of six pairs with W, Pt, Pb or Bi (smeared r²SCAN without spin, in the double-zeta basis), it raised the repulsion by 8 to 48% at 2 to 5 eV, and moved it by up to 5% near 35 eV, and by at most 0.6% over 200 eV. So the last few eV are probably too low, and the free atom's spin needn't be the real one's.", "Some of these results are doubtful; see the notes after them."], "free_atoms_in_r²SCAN": {"W": {"spin": 6, "highest_filled_level_eV": -4.3}, "Pb": {"spin": 2, "highest_filled_level_eV": -4.2}}, "energies_eV": [{"distance_Å": 0.45, "r²SCAN": 7973.0, "LDA": 7952.3, "PBE0": 7967.0, "ωB97M-V": 7971.2, "Hartree–Fock": 7980.6, "ZBL": 9232.7, "Kr–C": 7518.2, "Molière": 9674.0}, {"distance_Å": 0.5, "r²SCAN": 5542.1, "LDA": 5524.8, "PBE0": 5536.7, "ωB97M-V": 5539.9, "Hartree–Fock": 5545.9, "ZBL": 6605.7, "Kr–C": 5288.6, "Molière": 6992.5}, {"distance_Å": 0.6, "r²SCAN": 2858.7, "LDA": 2846.7, "PBE0": 2855.5, "ωB97M-V": 2857.6, "Hartree–Fock": 2861.9, "ZBL": 3565.3, "Kr–C": 2761.0, "Molière": 3768.3}, {"distance_Å": 0.7, "r²SCAN": 1592.1, "LDA": 1582.7, "PBE0": 1590.0, "ωB97M-V": 1591.4, "Hartree–Fock": 1596.6, "ZBL": 2029.3, "Kr–C": 1519.1, "Molière": 2091.3}, {"distance_Å": 0.8, "r²SCAN": 927.2, "LDA": 919.6, "PBE0": 925.8, "ωB97M-V": 926.8, "Hartree–Fock": 932.6, "ZBL": 1202.4, "Kr–C": 866.8, "Molière": 1185.2}, {"distance_Å": 0.9, "r²SCAN": 559.9, "LDA": 553.7, "PBE0": 559.0, "ωB97M-V": 559.6, "Hartree–Fock": 565.4, "MP2": 558.0, "CCSD(T)": 559.8, "ZBL": 736.1, "Kr–C": 507.5, "Molière": 682.4}, {"distance_Å": 1.0, "r²SCAN": 349.5, "LDA": 344.2, "PBE0": 348.9, "ωB97M-V": 349.2, "Hartree–Fock": 355.0, "MP2": 347.5, "CCSD(T)": 349.3, "ZBL": 463.3, "Kr–C": 302.6, "Molière": 397.9}, {"distance_Å": 1.1, "r²SCAN": 224.5, "LDA": 219.7, "PBE0": 223.9, "ωB97M-V": 224.0, "Hartree–Fock": 230.0, "MP2": 222.6, "CCSD(T)": 224.3, "ZBL": 298.9, "Kr–C": 183.0, "Molière": 234.3}, {"distance_Å": 1.2, "r²SCAN": 147.4, "LDA": 143.0, "PBE0": 146.9, "ωB97M-V": 146.8, "Hartree–Fock": 152.8, "MP2": 145.6, "CCSD(T)": 147.2, "ZBL": 197.2, "Kr–C": 111.8, "Molière": 139.1}, {"distance_Å": 1.3, "r²SCAN": 97.51, "LDA": 93.78, "PBE0": 97.35, "ωB97M-V": 97.47, "Hartree–Fock": 103.0, "MP2": 96.2, "CCSD(T)": 97.56, "ZBL": 132.7, "Kr–C": 68.87, "Molière": 83.19}, {"distance_Å": 1.4, "r²SCAN": 64.86, "LDA": 61.46, "PBE0": 64.79, "ωB97M-V": 64.87, "Hartree–Fock": 70.41, "MP2": 63.57, "CCSD(T)": 64.84, "ZBL": 90.9, "Kr–C": 42.72, "Molière": 50.04}, {"distance_Å": 1.5, "r²SCAN": 42.84, "LDA": 39.63, "PBE0": 42.82, "ωB97M-V": 42.74, "Hartree–Fock": 48.12, "MP2": 41.56, "CCSD(T)": 42.51, "ZBL": 63.29, "Kr–C": 26.64, "Molière": 30.25}, {"distance_Å": 1.6, "r²SCAN": 27.98, "LDA": 25.15, "PBE0": 28.05, "ωB97M-V": 27.97, "Hartree–Fock": 32.65, "MP2": 26.94, "CCSD(T)": 27.7, "ZBL": 44.69, "Kr–C": 16.7, "Molière": 18.37}, {"distance_Å": 1.8, "r²SCAN": 11.08, "LDA": 9.151, "PBE0": 11.25, "ωB97M-V": 11.44, "Hartree–Fock": 14.85, "MP2": 10.83, "CCSD(T)": 11.13, "ZBL": 23.09, "Kr–C": 6.635, "Molière": 6.853}, {"distance_Å": 2.0, "r²SCAN": 3.359, "LDA": 1.704, "PBE0": 3.533, "ωB97M-V": 3.733, "Hartree–Fock": 6.574, "MP2": 3.073, "CCSD(T)": 3.306, "ZBL": 12.38, "Kr–C": 2.67, "Molière": 2.588}, {"distance_Å": 2.2, "r²SCAN": 0.136, "LDA": -1.525, "PBE0": 0.265, "ωB97M-V": 0.274, "Hartree–Fock": 2.742, "MP2": -0.496, "CCSD(T)": -0.223, "ZBL": 6.819, "Kr–C": 1.085, "Molière": 0.987}, {"distance_Å": 2.4, "r²SCAN": -1.391, "LDA": -2.85, "PBE0": -1.342, "ωB97M-V": -1.31, "Hartree–Fock": 1.012, "MP2": -1.236, "CCSD(T)": -1.555, "ZBL": 3.832, "Kr–C": 0.445, "Molière": 0.38}, {"distance_Å": 2.6, "r²SCAN": -1.9, "LDA": -3.195, "PBE0": -1.86, "ωB97M-V": -1.827, "Hartree–Fock": 0.164, "MP2": -1.658, "CCSD(T)": -2.009, "ZBL": 2.184, "Kr–C": 0.184, "Molière": 0.147}], "closest_approach": {"about": "The turning point of a head-on collision with that energy in the centre-of-mass frame, by interpolating each method's energies.", "values": [{"energy_eV": 1, "distance_Å": {"r²SCAN": 2.129, "LDA": 2.032, "PBE0": 2.14, "ωB97M-V": 2.143, "Hartree–Fock": 2.402, "MP2": 2.086, "CCSD(T)": 2.108, "ZBL": 2.884, "Kr–C": 2.218, "Molière": 2.197}, "formulas'_errors_in_%_of_r²SCAN's_distance": {"ZBL": 35.5, "Kr–C": 4.2, "Molière": 3.2}, "of_the_methods_but_Hartree–Fock": {"spread_in_%_of_r²SCAN's_distance": 5.2, "against_ZBL": "all stop the atoms closer together"}}, {"energy_eV": 3, "distance_Å": {"r²SCAN": 2.016, "LDA": 1.951, "PBE0": 2.024, "ωB97M-V": 2.031, "Hartree–Fock": 2.18, "MP2": 2.003, "CCSD(T)": 2.012, "ZBL": 2.487, "Kr–C": 1.974, "Molière": 1.97}, "formulas'_errors_in_%_of_r²SCAN's_distance": {"ZBL": 23.4, "Kr–C": -2.1, "Molière": -2.3}, "of_the_methods_but_Hartree–Fock": {"spread_in_%_of_r²SCAN's_distance": 4.0, "against_ZBL": "all stop the atoms closer together"}}, {"energy_eV": 10, "distance_Å": {"r²SCAN": 1.82, "LDA": 1.784, "PBE0": 1.824, "ωB97M-V": 1.828, "Hartree–Fock": 1.898, "MP2": 1.816, "CCSD(T)": 1.821, "ZBL": 2.071, "Kr–C": 1.711, "Molière": 1.723}, "formulas'_errors_in_%_of_r²SCAN's_distance": {"ZBL": 13.8, "Kr–C": -6.0, "Molière": -5.3}, "of_the_methods_but_Hartree–Fock": {"spread_in_%_of_r²SCAN's_distance": 2.4, "against_ZBL": "all stop the atoms closer together"}}, {"energy_eV": 30, "distance_Å": {"r²SCAN": 1.584, "LDA": 1.562, "PBE0": 1.584, "ωB97M-V": 1.584, "Hartree–Fock": 1.622, "MP2": 1.575, "CCSD(T)": 1.582, "ZBL": 1.719, "Kr–C": 1.475, "Molière": 1.502}, "formulas'_errors_in_%_of_r²SCAN's_distance": {"ZBL": 8.5, "Kr–C": -6.9, "Molière": -5.2}, "of_the_methods_but_Hartree–Fock": {"spread_in_%_of_r²SCAN's_distance": 1.4, "against_ZBL": "all stop the atoms closer together"}}, {"energy_eV": 100, "distance_Å": {"r²SCAN": 1.294, "LDA": 1.285, "PBE0": 1.293, "ωB97M-V": 1.294, "Hartree–Fock": 1.308, "MP2": 1.291, "CCSD(T)": 1.294, "ZBL": 1.374, "Kr–C": 1.223, "Molière": 1.264}, "formulas'_errors_in_%_of_r²SCAN's_distance": {"ZBL": 6.2, "Kr–C": -5.5, "Molière": -2.3}, "of_the_methods_but_Hartree–Fock": {"spread_in_%_of_r²SCAN's_distance": 0.7, "against_ZBL": "all stop the atoms closer together"}}, {"energy_eV": 300, "distance_Å": {"r²SCAN": 1.034, "LDA": 1.03, "PBE0": 1.033, "ωB97M-V": 1.034, "Hartree–Fock": 1.038, "MP2": 1.032, "CCSD(T)": 1.034, "ZBL": 1.099, "Kr–C": 1.002, "Molière": 1.053}, "formulas'_errors_in_%_of_r²SCAN's_distance": {"ZBL": 6.3, "Kr–C": -3.1, "Molière": 1.9}, "of_the_methods_but_Hartree–Fock": {"spread_in_%_of_r²SCAN's_distance": 0.4, "against_ZBL": "all stop the atoms closer together"}}, {"energy_eV": 1000, "distance_Å": {"r²SCAN": 0.786, "LDA": 0.784, "PBE0": 0.785, "ωB97M-V": 0.785, "Hartree–Fock": 0.787, "ZBL": 0.837, "Kr–C": 0.774, "Molière": 0.831}, "formulas'_errors_in_%_of_r²SCAN's_distance": {"ZBL": 6.5, "Kr–C": -1.5, "Molière": 5.7}, "of_the_methods_but_Hartree–Fock": {"spread_in_%_of_r²SCAN's_distance": 0.2, "against_ZBL": "all stop the atoms closer together"}}, {"energy_eV": 3000, "distance_Å": {"r²SCAN": 0.592, "LDA": 0.592, "PBE0": 0.592, "ωB97M-V": 0.592, "Hartree–Fock": 0.592, "ZBL": 0.63, "Kr–C": 0.587, "Molière": 0.638}, "formulas'_errors_in_%_of_r²SCAN's_distance": {"ZBL": 6.3, "Kr–C": -0.9, "Molière": 7.8}, "of_the_methods_but_Hartree–Fock": {"spread_in_%_of_r²SCAN's_distance": 0.1, "against_ZBL": "all stop the atoms closer together"}}]}, "momentum_transfer_cross_section": {"about": "The classical scattering integral of 1 − cos θ over the impact area, at that energy in the centre-of-mass frame, by our own quadrature. A calculated curve counts only where it's positive, so the pair's attraction is left out. The nuclear stopping is the energy that the moving atom loses to one at rest, integrated over the impact area, and so is that area times half its loss in a head-on collision. It's for the elements' mean masses, and leaves out electronic stopping.", "values": [{"energy_eV": 100, "area_Å²": {"r²SCAN": 6.01, "LDA": 5.91, "PBE0": 6.01, "ωB97M-V": 6.01, "Hartree–Fock": 6.16, "MP2": 5.97, "CCSD(T)": 6.01, "ZBL": 6.76, "Kr–C": 5.24, "Molière": 5.54}, "formulas'_errors_in_%_of_r²SCAN's_area": {"ZBL": 12.5, "Kr–C": -12.8, "Molière": -7.8}, "nuclear_stopping": {"W on Pb": {"energy_in_the_laboratory_eV": 189, "eV_Å²": {"r²SCAN": 565.0, "ZBL": 636.0}}, "Pb on W": {"energy_in_the_laboratory_eV": 213, "eV_Å²": {"r²SCAN": 637.0, "ZBL": 717.0}}}}, {"energy_eV": 300, "area_Å²": {"r²SCAN": 3.92, "LDA": 3.89, "PBE0": 3.92, "ωB97M-V": 3.92, "Hartree–Fock": 3.96, "MP2": 3.91, "CCSD(T)": 3.92, "ZBL": 4.39, "Kr–C": 3.59, "Molière": 3.92}, "formulas'_errors_in_%_of_r²SCAN's_area": {"ZBL": 11.8, "Kr–C": -8.4, "Molière": -0.1}, "nuclear_stopping": {"W on Pb": {"energy_in_the_laboratory_eV": 566, "eV_Å²": {"r²SCAN": 1110.0, "ZBL": 1240.0}}, "Pb on W": {"energy_in_the_laboratory_eV": 638, "eV_Å²": {"r²SCAN": 1250.0, "ZBL": 1390.0}}}}, {"energy_eV": 1000, "area_Å²": {"r²SCAN": 2.3, "LDA": 2.29, "PBE0": 2.3, "ωB97M-V": 2.3, "Hartree–Fock": 2.31, "ZBL": 2.6, "Kr–C": 2.21, "Molière": 2.51}, "formulas'_errors_in_%_of_r²SCAN's_area": {"ZBL": 13.0, "Kr–C": -3.8, "Molière": 9.2}, "nuclear_stopping": {"W on Pb": {"energy_in_the_laboratory_eV": 1887, "eV_Å²": {"r²SCAN": 2160.0, "ZBL": 2450.0}}, "Pb on W": {"energy_in_the_laboratory_eV": 2127, "eV_Å²": {"r²SCAN": 2440.0, "ZBL": 2760.0}}}}, {"energy_eV": 3000, "area_Å²": {"r²SCAN": 1.34, "LDA": 1.34, "PBE0": 1.34, "ωB97M-V": 1.34, "Hartree–Fock": 1.34, "ZBL": 1.52, "Kr–C": 1.31, "Molière": 1.54}, "formulas'_errors_in_%_of_r²SCAN's_area": {"ZBL": 13.3, "Kr–C": -2.0, "Molière": 15.0}, "nuclear_stopping": {"W on Pb": {"energy_in_the_laboratory_eV": 5662, "eV_Å²": {"r²SCAN": 3780.0, "ZBL": 4280.0}}, "Pb on W": {"energy_in_the_laboratory_eV": 6381, "eV_Å²": {"r²SCAN": 4260.0, "ZBL": 4830.0}}}}]}, "electronic_states": {"about": "In r²SCAN. The screening is the energy as a share of the bare nuclei's repulsion. The spin is the excess of electrons with one spin over those with the other, or 2S. Where S² is well over S(S + 1), the determinant mixes several spin states, and its spin needn't be the true ground state's. Other methods' spins are given where their lowest configuration's differs. A dipole is positive if the second atom's end is. The next configuration's energy is over the lowest's, and is given only where one that was run lies within 1 eV. It has to differ in its numbers of σ, π, δ or φ electrons, or of doubly filled orbitals.", "values": [{"distance_Å": 0.45, "screening": 0.0411, "electrons": "51 σ, 64 π, 32 δ, 9 φ", "spin": 2, "S²": 2.01, "highest_filled_level_eV": -3.5, "dipole_D": 0.5, "next_configuration_eV": 0.44, "starts_tried": 15}, {"distance_Å": 0.5, "screening": 0.0317, "electrons": "52 σ, 64 π, 32 δ, 8 φ", "spin": 0, "S²": 0.0, "highest_filled_level_eV": -4.57, "dipole_D": -2.61, "starts_tried": 9}, {"distance_Å": 0.6, "screening": 0.0196, "electrons": "52 σ, 64 π, 32 δ, 8 φ", "spin": 0, "S²": 0.0, "highest_filled_level_eV": -4.76, "dipole_D": -5.8, "starts_tried": 13}, {"distance_Å": 0.7, "screening": 0.0128, "electrons": "52 σ, 64 π, 32 δ, 8 φ", "spin": 0, "S²": 0.0, "highest_filled_level_eV": -5.4, "dipole_D": -5.63, "starts_tried": 12}, {"distance_Å": 0.8, "screening": 0.00849, "electrons": "52 σ, 64 π, 32 δ, 8 φ", "spin": 0, "S²": 0.0, "highest_filled_level_eV": -5.22, "dipole_D": -4.96, "starts_tried": 11}, {"distance_Å": 0.9, "screening": 0.00577, "electrons": "52 σ, 64 π, 32 δ, 8 φ", "spin": 0, "S²": 0.0, "highest_filled_level_eV": -5.07, "dipole_D": -4.96, "next_configuration_eV": 0.88, "starts_tried": 11}, {"distance_Å": 1.0, "screening": 0.004, "electrons": "52 σ, 64 π, 32 δ, 8 φ", "spin": 0, "S²": 0.0, "highest_filled_level_eV": -4.93, "dipole_D": -5.25, "next_configuration_eV": 0.6, "starts_tried": 11}, {"distance_Å": 1.1, "screening": 0.00283, "electrons": "52 σ, 64 π, 32 δ, 8 φ", "spin": 0, "S²": 0.0, "highest_filled_level_eV": -4.8, "dipole_D": -5.52, "next_configuration_eV": 0.34, "starts_tried": 17}, {"distance_Å": 1.2, "screening": 0.00202, "electrons": "53 σ, 64 π, 31 δ, 8 φ", "spin": 2, "S²": 2.01, "highest_filled_level_eV": -5.52, "dipole_D": -2.86, "spin_in_other_methods": {"LDA": 0, "PBE0": 0, "ωB97M-V": 0, "MP2": 0, "CCSD(T)": 0}, "next_configuration_eV": 0.04, "starts_tried": 43}, {"distance_Å": 1.3, "screening": 0.00145, "electrons": "53 σ, 64 π, 31 δ, 8 φ", "spin": 2, "S²": 2.02, "highest_filled_level_eV": -5.21, "dipole_D": -2.68, "next_configuration_eV": 0.84, "starts_tried": 35}, {"distance_Å": 1.4, "screening": 0.00104, "electrons": "53 σ, 64 π, 31 δ, 8 φ", "spin": 2, "S²": 2.03, "highest_filled_level_eV": -4.3, "dipole_D": -2.27, "next_configuration_eV": 0.21, "starts_tried": 40}, {"distance_Å": 1.5, "screening": 0.000735, "electrons": "54 σ, 64 π, 30 δ, 8 φ", "spin": 2, "S²": 2.26, "highest_filled_level_eV": -4.56, "dipole_D": -0.25, "next_configuration_eV": 0.45, "starts_tried": 33}, {"distance_Å": 1.6, "screening": 0.000512, "electrons": "54 σ, 64 π, 30 δ, 8 φ", "spin": 2, "S²": 2.44, "highest_filled_level_eV": -4.52, "dipole_D": 0.06, "spin_in_other_methods": {"Hartree–Fock": 4}, "next_configuration_eV": 0.4, "starts_tried": 39}, {"distance_Å": 1.8, "screening": 0.000228, "electrons": "54 σ, 64 π, 30 δ, 8 φ", "spin": 4, "S²": 6.12, "highest_filled_level_eV": -4.58, "dipole_D": -1.29, "next_configuration_eV": 0.96, "starts_tried": 35}, {"distance_Å": 2.0, "screening": 7.69e-05, "electrons": "54 σ, 64 π, 30 δ, 8 φ", "spin": 4, "S²": 6.22, "highest_filled_level_eV": -4.72, "dipole_D": -1.55, "spin_in_other_methods": {"MP2": 2, "CCSD(T)": 2}, "next_configuration_eV": 0.54, "starts_tried": 36}, {"distance_Å": 2.2, "screening": 3.41e-06, "electrons": "54 σ, 64 π, 30 δ, 8 φ", "spin": 4, "S²": 6.44, "highest_filled_level_eV": -4.45, "dipole_D": -1.69, "spin_in_other_methods": {"LDA": 2, "MP2": 2, "CCSD(T)": 2}, "next_configuration_eV": 0.08, "starts_tried": 33}, {"distance_Å": 2.4, "screening": -3.82e-05, "electrons": "55 σ, 63 π, 30 δ, 8 φ", "spin": 4, "S²": 6.3, "highest_filled_level_eV": -4.38, "dipole_D": -1.43, "next_configuration_eV": 0.37, "starts_tried": 35}, {"distance_Å": 2.6, "screening": -5.65e-05, "electrons": "55 σ, 63 π, 30 δ, 8 φ", "spin": 4, "S²": 6.54, "highest_filled_level_eV": -4.2, "dipole_D": -1.37, "spin_in_other_methods": {"Hartree–Fock": 8}, "next_configuration_eV": 0.61, "starts_tried": 32}]}, "convergence_with_the_basis": [{"distance_Å": 0.6, "r²SCAN_eV": {"double_zeta": 2896.1, "triple_zeta": 2858.7, "quadruple_zeta": 2851.2}, "triple_over_quadruple_in_%": 0.3}, {"distance_Å": 1.0, "r²SCAN_eV": {"double_zeta": 358.5, "triple_zeta": 349.5, "quadruple_zeta": 346.5}, "triple_over_quadruple_in_%": 0.9}, {"distance_Å": 1.6, "r²SCAN_eV": {"double_zeta": 28.59, "triple_zeta": 27.98, "quadruple_zeta": 27.75}, "triple_over_quadruple_in_%": 0.8}, {"distance_Å": 2.0, "r²SCAN_eV": {"double_zeta": 3.457, "triple_zeta": 3.359, "quadruple_zeta": 3.319}, "triple_over_quadruple_in_%": 1.2}], "against_VASP": {"about": "How close VASP's PAW files can come. These are other runs than those above: r²SCAN without spin and with Fermi smearing of 0.3 eV, for the pair and its atoms, so that both codes treat spin and occupations alike. The values are free energies. VASP had its PBE-made files, a cubic box of 11 Å and the stated cutoff. Its error is against PySCF with all electrons, and includes those of its frozen cores, its overlapping spheres, its cutoff and its box, and that of PySCF's basis. The box's reached 3.5% in tests with Cs, at 3 eV. VASP's error is given as a percentage only where the all-electron repulsion is over 3 eV. A null is a run that didn't converge or finish, as VASP's may not where its spheres overlap far.", "values": [{"distance_Å": 1.2, "all_electrons_eV": 144.4, "VASP_eV": {"W and Pb at 400 eV": 36.16, "W_sv and Pb_d at 400 eV": 108.2, "W_sv_GW and Pb_sv_GW at 900 eV": 155.7}, "error_in_%": {"W and Pb at 400 eV": -75.0, "W_sv and Pb_d at 400 eV": -25.1, "W_sv_GW and Pb_sv_GW at 900 eV": 7.8}}, {"distance_Å": 1.3, "all_electrons_eV": 95.0, "VASP_eV": {"W and Pb at 400 eV": 28.16, "W_sv and Pb_d at 400 eV": 73.44, "W_sv_GW and Pb_sv_GW at 900 eV": 100.7}, "error_in_%": {"W and Pb at 400 eV": -70.4, "W_sv and Pb_d at 400 eV": -22.7, "W_sv_GW and Pb_sv_GW at 900 eV": 6.0}}, {"distance_Å": 1.4, "all_electrons_eV": 62.44, "VASP_eV": {"W and Pb at 400 eV": 21.58, "W_sv and Pb_d at 400 eV": 50.08, "W_sv_GW and Pb_sv_GW at 900 eV": 65.05}, "error_in_%": {"W and Pb at 400 eV": -65.4, "W_sv and Pb_d at 400 eV": -19.8, "W_sv_GW and Pb_sv_GW at 900 eV": 4.2}}, {"distance_Å": 1.5, "all_electrons_eV": 40.64, "VASP_eV": {"W and Pb at 400 eV": 16.11, "W_sv and Pb_d at 400 eV": 34.13, "W_sv_GW and Pb_sv_GW at 900 eV": 41.8}, "error_in_%": {"W and Pb at 400 eV": -60.4, "W_sv and Pb_d at 400 eV": -16.0, "W_sv_GW and Pb_sv_GW at 900 eV": 2.9}}, {"distance_Å": 1.6, "all_electrons_eV": 26.01, "VASP_eV": {"W and Pb at 400 eV": 11.56, "W_sv and Pb_d at 400 eV": 22.97, "W_sv_GW and Pb_sv_GW at 900 eV": 26.57}, "error_in_%": {"W and Pb at 400 eV": -55.5, "W_sv and Pb_d at 400 eV": -11.7, "W_sv_GW and Pb_sv_GW at 900 eV": 2.2}}, {"distance_Å": 1.8, "all_electrons_eV": 9.42, "VASP_eV": {"W and Pb at 400 eV": 4.716, "W_sv and Pb_d at 400 eV": 9.073, "W_sv_GW and Pb_sv_GW at 900 eV": 9.599}, "error_in_%": {"W and Pb at 400 eV": -49.9, "W_sv and Pb_d at 400 eV": -3.7, "W_sv_GW and Pb_sv_GW at 900 eV": 1.9}}, {"distance_Å": 2.0, "all_electrons_eV": 1.649, "VASP_eV": {"W and Pb at 400 eV": 0.274, "W_sv and Pb_d at 400 eV": 1.724, "W_sv_GW and Pb_sv_GW at 900 eV": 1.702}}, {"distance_Å": 2.2, "all_electrons_eV": -1.785, "VASP_eV": {"W and Pb at 400 eV": -2.173, "W_sv and Pb_d at 400 eV": -1.731, "W_sv_GW and Pb_sv_GW at 900 eV": -1.766}}, {"distance_Å": 2.4, "all_electrons_eV": -3.056, "VASP_eV": {"W and Pb at 400 eV": -3.163, "W_sv and Pb_d at 400 eV": -3.021, "W_sv_GW and Pb_sv_GW at 900 eV": -3.042}}]}, "notes_on_the_results": {"doubts": ["At 2 Å a coupled-cluster amplitude is over 0.25, so one determinant describes the pair poorly, and MP2 and CCSD(T) are less sure there."]}, "run_times": ["a free atom's levels in PySCF, in r²SCAN and then Hartree–Fock, to choose its frozen core, 2 runs (1 atoms): 9 to 18 s each on 16 vCPUs (AMD EPYC).", "all-electron runs of a free atom in PySCF: a search of its configurations in r²SCAN, and then LDA, PBE0, ωB97M-V, Hartree–Fock, MP2 and CCSD(T), 2 runs (1 atoms): 84 to 366 s each on 16 vCPUs (AMD EPYC, Intel Xeon).", "all-electron runs of the pair at each distance in PySCF: a search of its configurations in r²SCAN, and then LDA, PBE0, ωB97M-V, Hartree–Fock, MP2 and CCSD(T) (2 atoms): 19,241 s on 32 vCPUs (AMD EPYC).", "a search of the pair's configurations, in all-electron Hartree–Fock in PySCF (2 atoms): 9,195 s on 32 vCPUs (Intel Xeon).", "all-electron runs of a free atom in PySCF, from each high-spin filling of its s and d orbitals: r²SCAN, LDA, PBE0, ωB97M-V, Hartree–Fock, MP2 and CCSD(T) (1 atoms): 236 s on 16 vCPUs (Intel Xeon).", "all-electron r²SCAN single points without spin in PySCF, of the pair and its atoms (2 atoms): 548 s on 16 vCPUs (AMD EPYC)."]}